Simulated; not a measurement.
{"series": "XPS lines: Interstitial H at the interface, for orthorhombic Hf₀.₅Zr₀.₅O₂ between electrodes, by the electrode", "what_changes": "the electrode. The atom with the hole differs too, as each member says", "about": "These values are gathered from the members' own records, and the series may have further members that aren't given here. A pair of members is compared in the methods that have both. The methods disagree on it if two put it in opposite orders, each by more than any stated margin, and it's otherwise too close to tell if one is within that margin. Signs are counted likewise. A percentage is null where the mean size is within the margin. Agreement between methods doesn't show that they're right.", "quantities": [{"quantity": "the change that the defect makes in an atom's O 1s binding energy, in eV", "methods_and_checks": ["XPS binding energies by ΔSCF in VASP 6.6.1, with plane waves to 420 eV and PAW potentials, in the meta-GGA r²SCAN, the meta-GGA LAK and the GGA PBEsol, each self-consistent. A binding energy is the total energy with one core electron taken from one atom, less the ground state's, with the atoms held. The valence electrons relax about the hole. The hole is spherical and has no spin, and the other core electrons are frozen, so there are no multiplets, spin–orbit splittings, satellites or widths. The structures were relaxed beforehand in our DFT code's r²SCAN. The runs have the one k-point (¼, ¼, 0), 0.2 eV of Gaussian smearing and no spin. The electron goes to the Fermi level, so the cell stays neutral. The hole's periodic images are removed by this study's own model of a Gaussian charge between grounded plates, with the oxide's calculated optical permittivity. The metal's electrons screen the hole, partly on its own atom, whose gain is counted in the bands within about 1 eV of the Fermi level. Holes are made only in the metal and within about 5.5 Å of it, since in so small a cell a further one and its images can pull the oxide's conduction band down to the Fermi level. The defect has the lowest form that a search found near its site, from starts that were built by rule or proposed by learned potentials. It's named as it was built, and its bonds show what it became. Only a few of the added and near atoms have a hole. Most near ones were picked for a bond to an added atom or for the largest change of their potential in our DFT code, so they aren't typical. The Fermi level sets its charge. Its own images are removed by that model too, with the static permittivity and a charge that is fitted to the far atoms' levels. Each binding energy is calculated as a difference from the same line in a gas, and put on an absolute scale by the measured O 1s at 539.9 eV in H₂O (as given in Huang, J. Chem. Theory Comput., 20, 7990, 2024). A shift uses no measured value. Against measurements, this study's HSE06 values (r²SCAN's at metals) were off on average by 0.32 eV (28.4%) in 55 shifts of atoms at interfaces or defects (with the right sign in 50 of the 51 of 0.3 eV or more), 0.33 eV (12.1%) in 16 shifts between layers (with the right sign in 16 of the 16 of 0.3 eV or more) and 0.42 eV (42% of a typical shift of 1 eV) in 38 lines counted from another element's or from a metal's Fermi level. Our marks are 25% with nine right signs in ten for each of the first two groups, and 0.5 eV for the third. By those, the first misses. Without GeO₂'s values, whose miss led us to change Ge's PAW file, the first group was 0.29 eV (26.6%) off, and the first misses. 49 more measured values have no calculated one. A measured peak's assignment to a bonding is itself often inferred, and some were measured on another shell, as Ga's and Ge's 3d. Of the shifts in the first two groups, O's 12 were 0.50 eV (32.1%) off. As a test of the frozen core, HSE06's shifts between gas molecules were set against all-electron ΔSCF in PySCF: O 1s was, on average over 15 shifts, 0.02 eV (1%) off. Each value is one atom's, in one small model, and atoms of one bonding differ by a few tenths of an eV in a glass. The core is frozen but for the hole."], "members": [{"member": "TiN(111) with 5.6 more O per nm²: interstitial H, 2.2 Å into the orthorhombic Hf₀.₅Zr₀.₅O₂ from the electrode's outer plane at interface 2: O319, 2.6 Å from the defect's centre, with bonds to two Hf and two Zr", "r²SCAN": -0.16, "LAK": -0.17, "PBEsol": -0.15}, {"member": "TiN(111) with 5.6 more O per nm²: interstitial H, 2.5 Å into the orthorhombic Hf₀.₅Zr₀.₅O₂ from the electrode's outer plane at interface 1: O147, 2.1 Å from the defect's centre, with bonds to three Ti and one Hf", "r²SCAN": -0.52, "LAK": -0.54, "PBEsol": -0.45}, {"member": "TiN(111): interstitial H, 1.8 Å into the orthorhombic Hf₀.₅Zr₀.₅O₂ from the electrode's outer plane at interface 1: O149, 3.0 Å from the defect's centre, with bonds to two Zr and one Ti", "r²SCAN": -0.56, "LAK": -0.58, "PBEsol": -0.52}, {"member": "TiN(111): interstitial H, 1.8 Å into the orthorhombic Hf₀.₅Zr₀.₅O₂ from the electrode's outer plane at interface 2: O355, 2.6 Å from the defect's centre, with bonds to three Ti and two Hf", "r²SCAN": -0.15, "LAK": -0.15, "PBEsol": -0.18}, {"member": "W(001) with 6.0 more O per nm²: interstitial H, 0.4 Å outside the electrode's outer plane at interface 1: O88, 2.4 Å from the defect's centre, with bonds to two W and two Zr", "r²SCAN": -0.17, "LAK": -0.17, "PBEsol": -0.15}, {"member": "W(001) with 6.0 more O per nm²: interstitial H, 0.9 Å outside the electrode's outer plane at interface 2: O255, 2.4 Å from the defect's centre, with bonds to two Hf and two W", "r²SCAN": -0.08, "LAK": -0.11, "PBEsol": -0.04}, {"member": "W(001): interstitial H, 1.4 Å outside the electrode's outer plane at interface 1: O116, 3.6 Å from the defect's centre, with bonds to two Hf and two Zr", "r²SCAN": 0.06, "LAK": 0.07, "PBEsol": 0.05}, {"member": "W(001): interstitial H, 1.5 Å into the orthorhombic Hf₀.₅Zr₀.₅O₂ from the electrode's outer plane at interface 2: O223, 3.5 Å from the defect's centre, with bonds to two Hf and two Zr", "r²SCAN": 0.02, "LAK": 0.03, "PBEsol": 0.03}], "agreement": {"margin": 0.1, "all methods": {"on_each_member's_sign": {"agree": 5, "disagree": 0, "too_close_to_tell": 3}, "on_each_pair's_order": {"agree": 18, "disagree": 0, "too_close_to_tell": 10}}, "LAK against r²SCAN": {"on_each_member's_sign": {"agree": 5, "disagree": 0, "too_close_to_tell": 3}, "on_each_pair's_order": {"agree": 19, "disagree": 0, "too_close_to_tell": 9}, "mean_difference": -0.0075, "mean_absolute_difference_as_percent_of_the_mean_size": 5.8, "mean_absolute_difference_in_changes_between_members_as_percent_of_their_mean_size": 6.8}, "PBEsol against r²SCAN": {"on_each_member's_sign": {"agree": 5, "disagree": 0, "too_close_to_tell": 3}, "on_each_pair's_order": {"agree": 18, "disagree": 0, "too_close_to_tell": 10}, "mean_difference": 0.0188, "mean_absolute_difference_as_percent_of_the_mean_size": 13.4, "mean_absolute_difference_in_changes_between_members_as_percent_of_their_mean_size": 14.3}}}, {"quantity": "the change that the defect makes in an atom's Ti 2p binding energy, in eV", "methods_and_checks": ["XPS binding energies by ΔSCF in VASP 6.6.1, with plane waves to 420 eV and PAW potentials, in the meta-GGA r²SCAN, the meta-GGA LAK and the GGA PBEsol, each self-consistent. A binding energy is the total energy with one core electron taken from one atom, less the ground state's, with the atoms held. The valence electrons relax about the hole. The hole is spherical and has no spin, and the other core electrons are frozen, so there are no multiplets, spin–orbit splittings, satellites or widths. The structures were relaxed beforehand in our DFT code's r²SCAN. The runs have the one k-point (¼, ¼, 0), 0.2 eV of Gaussian smearing and no spin. The electron goes to the Fermi level, so the cell stays neutral. The hole's periodic images are removed by this study's own model of a Gaussian charge between grounded plates, with the oxide's calculated optical permittivity. The metal's electrons screen the hole, partly on its own atom, whose gain is counted in the bands within about 1 eV of the Fermi level. Holes are made only in the metal and within about 5.5 Å of it, since in so small a cell a further one and its images can pull the oxide's conduction band down to the Fermi level. The defect has the lowest form that a search found near its site, from starts that were built by rule or proposed by learned potentials. It's named as it was built, and its bonds show what it became. Only a few of the added and near atoms have a hole. Most near ones were picked for a bond to an added atom or for the largest change of their potential in our DFT code, so they aren't typical. The Fermi level sets its charge. Its own images are removed by that model too, with the static permittivity and a charge that is fitted to the far atoms' levels. Each binding energy is calculated as a difference from the same line in a gas, and put on an absolute scale by the measured Ti 2p₃/₂ at 465.4 eV in TiCl₄ (as given in Kahk, Faraday Discuss., 236, 364, 2022). A shift uses no measured value. Against measurements, this study's HSE06 values (r²SCAN's at metals) were off on average by 0.32 eV (28.4%) in 55 shifts of atoms at interfaces or defects (with the right sign in 50 of the 51 of 0.3 eV or more), 0.33 eV (12.1%) in 16 shifts between layers (with the right sign in 16 of the 16 of 0.3 eV or more) and 0.42 eV (42% of a typical shift of 1 eV) in 38 lines counted from another element's or from a metal's Fermi level. Our marks are 25% with nine right signs in ten for each of the first two groups, and 0.5 eV for the third. By those, the first misses. Without GeO₂'s values, whose miss led us to change Ge's PAW file, the first group was 0.29 eV (26.6%) off, and the first misses. 49 more measured values have no calculated one. A measured peak's assignment to a bonding is itself often inferred, and some were measured on another shell, as Ga's and Ge's 3d. As a test of the frozen core, HSE06's shifts between gas molecules were set against all-electron ΔSCF in PySCF: Ti 2p was, in one shift, 0.29 eV (7%) too large. Each value is one atom's, in one small model, and atoms of one bonding differ by a few tenths of an eV in a glass. The core is frozen but for the hole."], "members": [{"member": "TiN(111) with 5.6 more O per nm²: interstitial H, 2.2 Å into the orthorhombic Hf₀.₅Zr₀.₅O₂ from the electrode's outer plane at interface 2: Ti10, bonded to the added H, with bonds to three N, three O and one H", "r²SCAN": 0.05, "LAK": 0.04, "PBEsol": 0.06}, {"member": "TiN(111): interstitial H, 1.8 Å into the orthorhombic Hf₀.₅Zr₀.₅O₂ from the electrode's outer plane at interface 1: Ti139, bonded to the added H, with bonds to three N and one H", "r²SCAN": 0.18, "LAK": 0.2, "PBEsol": 0.14}, {"member": "TiN(111): interstitial H, 1.8 Å into the orthorhombic Hf₀.₅Zr₀.₅O₂ from the electrode's outer plane at interface 2: Ti17, bonded to the added H, with bonds to three N, one H and one O", "r²SCAN": 0.16, "LAK": 0.18, "PBEsol": 0.12}], "agreement": {"margin": 0.1, "all methods": {"on_each_member's_sign": {"agree": 2, "disagree": 0, "too_close_to_tell": 1}, "on_each_pair's_order": {"agree": 0, "disagree": 0, "too_close_to_tell": 3}}, "LAK against r²SCAN": {"on_each_member's_sign": {"agree": 2, "disagree": 0, "too_close_to_tell": 1}, "on_each_pair's_order": {"agree": 2, "disagree": 0, "too_close_to_tell": 1}, "mean_difference": 0.01, "mean_absolute_difference_as_percent_of_the_mean_size": 12.8, "mean_absolute_difference_in_changes_between_members_as_percent_of_their_mean_size": null}, "PBEsol against r²SCAN": {"on_each_member's_sign": {"agree": 2, "disagree": 0, "too_close_to_tell": 1}, "on_each_pair's_order": {"agree": 0, "disagree": 0, "too_close_to_tell": 3}, "mean_difference": -0.0233, "mean_absolute_difference_as_percent_of_the_mean_size": 23.1, "mean_absolute_difference_in_changes_between_members_as_percent_of_their_mean_size": null}}}, {"quantity": "the change that the defect makes in an atom's Zr 3d binding energy, in eV", "methods_and_checks": ["XPS binding energies by ΔSCF in VASP 6.6.1, with plane waves to 420 eV and PAW potentials, in the meta-GGA r²SCAN, the meta-GGA LAK and the GGA PBEsol, each self-consistent. A binding energy is the total energy with one core electron taken from one atom, less the ground state's, with the atoms held. The valence electrons relax about the hole. The hole is spherical and has no spin, and the other core electrons are frozen, so there are no multiplets, spin–orbit splittings, satellites or widths. The structures were relaxed beforehand in our DFT code's r²SCAN. The runs have the one k-point (¼, ¼, 0), 0.2 eV of Gaussian smearing and no spin. The electron goes to the Fermi level, so the cell stays neutral. The hole's periodic images are removed by this study's own model of a Gaussian charge between grounded plates, with the oxide's calculated optical permittivity. The metal's electrons screen the hole, partly on its own atom, whose gain is counted in the bands within about 1 eV of the Fermi level. Holes are made only in the metal and within about 5.5 Å of it, since in so small a cell a further one and its images can pull the oxide's conduction band down to the Fermi level. The defect has the lowest form that a search found near its site, from starts that were built by rule or proposed by learned potentials. It's named as it was built, and its bonds show what it became. Only a few of the added and near atoms have a hole. Most near ones were picked for a bond to an added atom or for the largest change of their potential in our DFT code, so they aren't typical. The Fermi level sets its charge. Its own images are removed by that model too, with the static permittivity and a charge that is fitted to the far atoms' levels. Each binding energy is calculated as a difference from the same line in a gas. A shift uses no measured value. Against measurements, this study's HSE06 values (r²SCAN's at metals) were off on average by 0.32 eV (28.4%) in 55 shifts of atoms at interfaces or defects (with the right sign in 50 of the 51 of 0.3 eV or more), 0.33 eV (12.1%) in 16 shifts between layers (with the right sign in 16 of the 16 of 0.3 eV or more) and 0.42 eV (42% of a typical shift of 1 eV) in 38 lines counted from another element's or from a metal's Fermi level. Our marks are 25% with nine right signs in ten for each of the first two groups, and 0.5 eV for the third. By those, the first misses. Without GeO₂'s values, whose miss led us to change Ge's PAW file, the first group was 0.29 eV (26.6%) off, and the first misses. 49 more measured values have no calculated one. A measured peak's assignment to a bonding is itself often inferred, and some were measured on another shell, as Ga's and Ge's 3d. As a test of the frozen core, HSE06's shifts between gas molecules were set against all-electron ΔSCF in PySCF: Zr 3d was, in one shift, 0.09 eV (4%) too large. Each value is one atom's, in one small model, and atoms of one bonding differ by a few tenths of an eV in a glass. The core is frozen but for the hole."], "members": [{"member": "TiN(111) with 5.6 more O per nm²: interstitial H, 2.2 Å into the orthorhombic Hf₀.₅Zr₀.₅O₂ from the electrode's outer plane at interface 2: Zr337, bonded to the added H, with bonds to seven O and one H", "note": "In LAK and PBEsol the hole on Zr337 with the defect takes much of an electron from the metal, so its line is a well-screened state's, up to about 1 eV under the poorly screened one. In LAK and PBEsol the hole on Zr337 in the clean stack takes much of an electron from the metal, so its line is a well-screened state's, up to about 1 eV under the poorly screened one.", "LAK": -0.23, "PBEsol": -0.24}, {"member": "TiN(111): interstitial H, 1.8 Å into the orthorhombic Hf₀.₅Zr₀.₅O₂ from the electrode's outer plane at interface 1: Zr159, bonded to the added H, with bonds to six O and one H", "note": "In r²SCAN, LAK and PBEsol the hole on Zr159 with the defect takes much of an electron from the metal, so its line is a well-screened state's, up to about 1 eV under the poorly screened one. In r²SCAN, LAK and PBEsol the hole on Zr159 in the clean stack takes much of an electron from the metal, so its line is a well-screened state's, up to about 1 eV under the poorly screened one.", "r²SCAN": 0.39, "LAK": 0.42, "PBEsol": 0.31}, {"member": "TiN(111): interstitial H, 1.8 Å into the orthorhombic Hf₀.₅Zr₀.₅O₂ from the electrode's outer plane at interface 1: Zr164, bonded to the added H, with bonds to four O, one H and one Ti", "note": "In r²SCAN, LAK and PBEsol the hole on Zr164 with the defect takes much of an electron from the metal, so its line is a well-screened state's, up to about 1 eV under the poorly screened one. In r²SCAN, LAK and PBEsol the hole on Zr164 in the clean stack takes much of an electron from the metal, so its line is a well-screened state's, up to about 1 eV under the poorly screened one.", "r²SCAN": 0.08, "LAK": 0.08, "PBEsol": 0.07}, {"member": "W(001) with 6.0 more O per nm²: interstitial H, 0.4 Å outside the electrode's outer plane at interface 1: Zr98, bonded to the added H, with bonds to seven O and one H", "note": "In r²SCAN, LAK and PBEsol the hole on Zr98 with the defect takes much of an electron from the metal, so its line is a well-screened state's, up to about 1 eV under the poorly screened one. In r²SCAN, LAK and PBEsol the hole on Zr98 in the clean stack takes much of an electron from the metal, so its line is a well-screened state's, up to about 1 eV under the poorly screened one.", "r²SCAN": 0.27, "LAK": 0.3, "PBEsol": 0.21}, {"member": "W(001): interstitial H, 1.5 Å into the orthorhombic Hf₀.₅Zr₀.₅O₂ from the electrode's outer plane at interface 2: Zr239, bonded to the added H, with bonds to five O and one H", "note": "In r²SCAN, LAK and PBEsol the hole on Zr239 with the defect takes much of an electron from the metal, so its line is a well-screened state's, up to about 1 eV under the poorly screened one. In r²SCAN, LAK and PBEsol the hole on Zr239 in the clean stack takes much of an electron from the metal, so its line is a well-screened state's, up to about 1 eV under the poorly screened one.", "r²SCAN": 0.13, "LAK": 0.13, "PBEsol": 0.12}, {"member": "W(001): interstitial H, 1.5 Å into the orthorhombic Hf₀.₅Zr₀.₅O₂ from the electrode's outer plane at interface 2: Zr240, bonded to the added H, with bonds to six O and one H", "note": "In r²SCAN, LAK and PBEsol the hole on Zr240 with the defect takes much of an electron from the metal, so its line is a well-screened state's, up to about 1 eV under the poorly screened one. In r²SCAN, LAK and PBEsol the hole on Zr240 in the clean stack takes much of an electron from the metal, so its line is a well-screened state's, up to about 1 eV under the poorly screened one.", "r²SCAN": 0.24, "LAK": 0.25, "PBEsol": 0.21}], "agreement": {"margin": 0.1, "all methods": {"on_each_member's_sign": {"agree": 5, "disagree": 0, "too_close_to_tell": 1}, "on_each_pair's_order": {"agree": 9, "disagree": 0, "too_close_to_tell": 6}}, "PBEsol against LAK": {"on_each_member's_sign": {"agree": 5, "disagree": 0, "too_close_to_tell": 1}, "on_each_pair's_order": {"agree": 9, "disagree": 0, "too_close_to_tell": 6}, "mean_difference": -0.045, "mean_absolute_difference_as_percent_of_the_mean_size": 19.1, "mean_absolute_difference_in_changes_between_members_as_percent_of_their_mean_size": 19.1}, "r²SCAN against LAK": {"on_each_member's_sign": {"agree": 4, "disagree": 0, "too_close_to_tell": 1}, "on_each_pair's_order": {"agree": 8, "disagree": 0, "too_close_to_tell": 2}, "mean_difference": -0.014, "mean_absolute_difference_as_percent_of_the_mean_size": 5.9, "mean_absolute_difference_in_changes_between_members_as_percent_of_their_mean_size": 10.6}}}, {"quantity": "the change that the defect makes in an atom's Hf 4f binding energy, in eV", "methods_and_checks": ["XPS binding energies by ΔSCF in VASP 6.6.1, with plane waves to 420 eV and PAW potentials, in the meta-GGA r²SCAN, the meta-GGA LAK and the GGA PBEsol, each self-consistent. A binding energy is the total energy with one core electron taken from one atom, less the ground state's, with the atoms held. The valence electrons relax about the hole. The hole is spherical and has no spin, and the other core electrons are frozen, so there are no multiplets, spin–orbit splittings, satellites or widths. The structures were relaxed beforehand in our DFT code's r²SCAN. The runs have the one k-point (¼, ¼, 0), 0.2 eV of Gaussian smearing and no spin. The electron goes to the Fermi level, so the cell stays neutral. The hole's periodic images are removed by this study's own model of a Gaussian charge between grounded plates, with the oxide's calculated optical permittivity. The metal's electrons screen the hole, partly on its own atom, whose gain is counted in the bands within about 1 eV of the Fermi level. Holes are made only in the metal and within about 5.5 Å of it, since in so small a cell a further one and its images can pull the oxide's conduction band down to the Fermi level. The defect has the lowest form that a search found near its site, from starts that were built by rule or proposed by learned potentials. It's named as it was built, and its bonds show what it became. Only a few of the added and near atoms have a hole. Most near ones were picked for a bond to an added atom or for the largest change of their potential in our DFT code, so they aren't typical. The Fermi level sets its charge. Its own images are removed by that model too, with the static permittivity and a charge that is fitted to the far atoms' levels. Each binding energy is calculated as a difference from the same line in a gas. A shift uses no measured value. Against measurements, this study's HSE06 values (r²SCAN's at metals) were off on average by 0.32 eV (28.4%) in 55 shifts of atoms at interfaces or defects (with the right sign in 50 of the 51 of 0.3 eV or more), 0.33 eV (12.1%) in 16 shifts between layers (with the right sign in 16 of the 16 of 0.3 eV or more) and 0.42 eV (42% of a typical shift of 1 eV) in 38 lines counted from another element's or from a metal's Fermi level. Our marks are 25% with nine right signs in ten for each of the first two groups, and 0.5 eV for the third. By those, the first misses. Without GeO₂'s values, whose miss led us to change Ge's PAW file, the first group was 0.29 eV (26.6%) off, and the first misses. 49 more measured values have no calculated one. A measured peak's assignment to a bonding is itself often inferred, and some were measured on another shell, as Ga's and Ge's 3d. As a test of the frozen core, HSE06's shifts between gas molecules were set against all-electron ΔSCF in PySCF: Hf 4f was, on average over 3 shifts, 0.29 eV (21%) too large. Each value is one atom's, in one small model, and atoms of one bonding differ by a few tenths of an eV in a glass. The core is frozen but for the hole."], "members": [{"member": "TiN(111) with 5.6 more O per nm²: interstitial H, 2.5 Å into the orthorhombic Hf₀.₅Zr₀.₅O₂ from the electrode's outer plane at interface 1: Hf158, bonded to the added H, with bonds to five O and one H", "note": "In r²SCAN, LAK and PBEsol the hole on Hf158 with the defect takes much of an electron from the metal, so its line is a well-screened state's, up to about 1 eV under the poorly screened one. In r²SCAN, LAK and PBEsol the hole on Hf158 in the clean stack takes much of an electron from the metal, so its line is a well-screened state's, up to about 1 eV under the poorly screened one.", "r²SCAN": -0.16, "LAK": -0.14, "PBEsol": -0.2}, {"member": "TiN(111): interstitial H, 1.8 Å into the orthorhombic Hf₀.₅Zr₀.₅O₂ from the electrode's outer plane at interface 2: Hf337, bonded to the added H, with bonds to four O, one H and one Ti", "note": "In r²SCAN, LAK and PBEsol the hole on Hf337 with the defect takes much of an electron from the metal, so its line is a well-screened state's, up to about 1 eV under the poorly screened one. In r²SCAN, LAK and PBEsol the hole on Hf337 in the clean stack takes much of an electron from the metal, so its line is a well-screened state's, up to about 1 eV under the poorly screened one.", "r²SCAN": -0.02, "LAK": -0.03, "PBEsol": -0.03}, {"member": "TiN(111): interstitial H, 1.8 Å into the orthorhombic Hf₀.₅Zr₀.₅O₂ from the electrode's outer plane at interface 2: Hf339, bonded to the added H, with bonds to six O and one H", "note": "In r²SCAN, LAK and PBEsol the hole on Hf339 with the defect takes much of an electron from the metal, so its line is a well-screened state's, up to about 1 eV under the poorly screened one. In r²SCAN, LAK and PBEsol the hole on Hf339 in the clean stack takes much of an electron from the metal, so its line is a well-screened state's, up to about 1 eV under the poorly screened one.", "r²SCAN": 0.06, "LAK": 0.07, "PBEsol": 0.01}, {"member": "W(001) with 6.0 more O per nm²: interstitial H, 0.9 Å outside the electrode's outer plane at interface 2: Hf239, bonded to the added H, with bonds to six O and one H", "r²SCAN": -0.01, "LAK": -0.02, "PBEsol": 0.0}, {"member": "W(001): interstitial H, 1.4 Å outside the electrode's outer plane at interface 1: Hf90, bonded to the added H, with bonds to five O and one H", "note": "In r²SCAN, LAK and PBEsol the hole on Hf90 with the defect takes much of an electron from the metal, so its line is a well-screened state's, up to about 1 eV under the poorly screened one. In r²SCAN, LAK and PBEsol the hole on Hf90 in the clean stack takes much of an electron from the metal, so its line is a well-screened state's, up to about 1 eV under the poorly screened one.", "r²SCAN": 0.16, "LAK": 0.18, "PBEsol": 0.13}, {"member": "W(001): interstitial H, 1.4 Å outside the electrode's outer plane at interface 1: Hf96, bonded to the added H, with bonds to six O and one H", "note": "In r²SCAN, LAK and PBEsol the hole on Hf96 with the defect takes much of an electron from the metal, so its line is a well-screened state's, up to about 1 eV under the poorly screened one. In r²SCAN, LAK and PBEsol the hole on Hf96 in the clean stack takes much of an electron from the metal, so its line is a well-screened state's, up to about 1 eV under the poorly screened one.", "r²SCAN": 0.14, "LAK": 0.17, "PBEsol": 0.08}], "agreement": {"margin": 0.1, "all methods": {"on_each_member's_sign": {"agree": 2, "disagree": 0, "too_close_to_tell": 4}, "on_each_pair's_order": {"agree": 8, "disagree": 0, "too_close_to_tell": 7}}, "LAK against r²SCAN": {"on_each_member's_sign": {"agree": 3, "disagree": 0, "too_close_to_tell": 3}, "on_each_pair's_order": {"agree": 9, "disagree": 0, "too_close_to_tell": 6}, "mean_difference": 0.01, "mean_absolute_difference_as_percent_of_the_mean_size": null, "mean_absolute_difference_in_changes_between_members_as_percent_of_their_mean_size": 14.0}, "PBEsol against r²SCAN": {"on_each_member's_sign": {"agree": 2, "disagree": 0, "too_close_to_tell": 4}, "on_each_pair's_order": {"agree": 8, "disagree": 0, "too_close_to_tell": 7}, "mean_difference": -0.03, "mean_absolute_difference_as_percent_of_the_mean_size": null, "mean_absolute_difference_in_changes_between_members_as_percent_of_their_mean_size": 22.3}}}, {"quantity": "the change that the defect makes in an atom's W 4f binding energy, in eV", "methods_and_checks": ["XPS binding energies by ΔSCF in VASP 6.6.1, with plane waves to 420 eV and PAW potentials, in the meta-GGA r²SCAN, the meta-GGA LAK and the GGA PBEsol, each self-consistent. A binding energy is the total energy with one core electron taken from one atom, less the ground state's, with the atoms held. The valence electrons relax about the hole. The hole is spherical and has no spin, and the other core electrons are frozen, so there are no multiplets, spin–orbit splittings, satellites or widths. The structures were relaxed beforehand in our DFT code's r²SCAN. The runs have the one k-point (¼, ¼, 0), 0.2 eV of Gaussian smearing and no spin. The electron goes to the Fermi level, so the cell stays neutral. The hole's periodic images are removed by this study's own model of a Gaussian charge between grounded plates, with the oxide's calculated optical permittivity. The metal's electrons screen the hole, partly on its own atom, whose gain is counted in the bands within about 1 eV of the Fermi level. Holes are made only in the metal and within about 5.5 Å of it, since in so small a cell a further one and its images can pull the oxide's conduction band down to the Fermi level. The defect has the lowest form that a search found near its site, from starts that were built by rule or proposed by learned potentials. It's named as it was built, and its bonds show what it became. Only a few of the added and near atoms have a hole. Most near ones were picked for a bond to an added atom or for the largest change of their potential in our DFT code, so they aren't typical. The Fermi level sets its charge. Its own images are removed by that model too, with the static permittivity and a charge that is fitted to the far atoms' levels. Each binding energy is calculated as a difference from the same line in a gas, and put on an absolute scale by the measured W 4f₇/₂ at 37.92 eV in W(CO)₆ (as given in Chen, Lawrence Berkeley Laboratory preprint LBL-11443, 1980). A shift uses no measured value. Against measurements, this study's HSE06 values (r²SCAN's at metals) were off on average by 0.32 eV (28.4%) in 55 shifts of atoms at interfaces or defects (with the right sign in 50 of the 51 of 0.3 eV or more), 0.33 eV (12.1%) in 16 shifts between layers (with the right sign in 16 of the 16 of 0.3 eV or more) and 0.42 eV (42% of a typical shift of 1 eV) in 38 lines counted from another element's or from a metal's Fermi level. Our marks are 25% with nine right signs in ten for each of the first two groups, and 0.5 eV for the third. By those, the first misses. Without GeO₂'s values, whose miss led us to change Ge's PAW file, the first group was 0.29 eV (26.6%) off, and the first misses. 49 more measured values have no calculated one. A measured peak's assignment to a bonding is itself often inferred, and some were measured on another shell, as Ga's and Ge's 3d. Of the shifts in the first two groups, W's 3 were 0.08 eV (22%) off, too small. As a test of the frozen core, HSE06's shifts between gas molecules were set against all-electron ΔSCF in PySCF: W 4f was, in one shift, 0.20 eV (5%) too large. Each value is one atom's, in one small model, and atoms of one bonding differ by a few tenths of an eV in a glass. The core is frozen but for the hole."], "members": [{"member": "W(001) with 6.0 more O per nm²: interstitial H, 0.4 Å outside the electrode's outer plane at interface 1: W78, bonded to the added H, with bonds to six W, two O and one H", "r²SCAN": -0.04, "LAK": -0.06, "PBEsol": -0.02}, {"member": "W(001) with 6.0 more O per nm²: interstitial H, 0.9 Å outside the electrode's outer plane at interface 2: W11, bonded to the added H, with bonds to six W, two O and one H", "r²SCAN": 0.16, "LAK": 0.17, "PBEsol": 0.15}, {"member": "W(001): interstitial H, 1.4 Å outside the electrode's outer plane at interface 1: W74, bonded to the added H, with bonds to seven W, one H and one O", "r²SCAN": 0.13, "LAK": 0.14, "PBEsol": 0.11}, {"member": "W(001): interstitial H, 1.5 Å into the orthorhombic Hf₀.₅Zr₀.₅O₂ from the electrode's outer plane at interface 2: W9, bonded to the added H, with bonds to eight W and one H", "r²SCAN": 0.02, "LAK": 0.03, "PBEsol": 0.01}], "agreement": {"margin": 0.1, "all methods": {"on_each_member's_sign": {"agree": 2, "disagree": 0, "too_close_to_tell": 2}, "on_each_pair's_order": {"agree": 3, "disagree": 0, "too_close_to_tell": 3}}, "LAK against r²SCAN": {"on_each_member's_sign": {"agree": 2, "disagree": 0, "too_close_to_tell": 2}, "on_each_pair's_order": {"agree": 4, "disagree": 0, "too_close_to_tell": 2}, "mean_difference": 0.0025, "mean_absolute_difference_as_percent_of_the_mean_size": null, "mean_absolute_difference_in_changes_between_members_as_percent_of_their_mean_size": 12.7}, "PBEsol against r²SCAN": {"on_each_member's_sign": {"agree": 2, "disagree": 0, "too_close_to_tell": 2}, "on_each_pair's_order": {"agree": 3, "disagree": 0, "too_close_to_tell": 3}, "mean_difference": -0.005, "mean_absolute_difference_as_percent_of_the_mean_size": null, "mean_absolute_difference_in_changes_between_members_as_percent_of_their_mean_size": 16.9}}}]}